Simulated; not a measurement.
{"formula": "Cs3Mg2PuBr9", "space_group": "P-3m1", "property": "electric field gradients and quadrupole couplings", "method": {"name": "r²SCAN+U (U = 1 eV on Pu)", "program": "dft", "known_error": "In our tests on 74 crystals, none a known magnet or with a U, 83 quadrupole couplings lay typically 10% from the measured ones, but small ones can be far off, and in four salts with nearly degenerate d orbitals Fe's Mössbauer splittings were mostly 1.6 to 3 times too large."}, "notes": ["The gradients are for atoms at rest. Vzz is the tensor's principal value of largest size. A coupling is the size of eQVzz/h, for the isotope's tabulated quadrupole moment Q (Stone, IAEA, INDC(NDS)-0833, 2021). A site's number counts its element's sites in the structure's order.", "Spin–orbit coupling is left out, which can move the gradients at and beside Pu. In our tests it moved some heavy elements' by next to nothing, and Bi's in Bi₂Se₃ by over half.", "The gradients are those of the magnetic state, whose order, uneven filling of the orbitals or slight distortion can give a site a gradient or an asymmetry that the structure's symmetry forbids. Where it makes a site's atoms differ, the largest is given. An NQR line leaves out the hyperfine field of that order, which would split it.", "The remaining notes are on the crystal's structure and ground state.", "In our tests, r²SCAN+U put plutonium's dihalides, Pu₂Cl₅ and Pu₂Br₅ 40 to 110 meV per atom below mixtures of the metal and the trihalide. That is doubtful, since a study of the phase diagram of Pu and PuCl₃ found no lower chloride (Los Alamos report LADC-5728).", "With spin–orbit coupling a gap in r²SCAN+U is usually too narrow, so it needn't be nearer the real one than the gap without.", "r²SCAN+U can choose the wrong magnetic order, or give one to a crystal that really has none."], "caution": "The crystal's structure or ground state is in some doubt; see the notes after the results.", "structure": {"cell": {"a": 7.853, "c": 9.683}, "sites": [["Cs", "1a", 0, 0, 0], ["Cs", "2d", "1/3", "2/3", 0.3278], ["Mg", "2d", "1/3", "2/3", 0.8449], ["Pu", "1b", 0, 0, 0.5], ["Br", "3e", 0.5, 0, 0], ["Br", "6i", 0.1755, 0.8245, 0.682]], "relaxed_in": "r²SCAN+U (U = 1 eV on Pu)", "starting_structure": "a calculated one from the Alexandria database"}, "values": {"sites": {"Cs1": {"Vzz_1e21_V_per_m2": 0.36, "asymmetry": 0.19, "isotope": "133Cs", "quadrupole_coupling_size_MHz": 0.03, "highest_NQR_line_MHz": 0.006}, "Cs2": {"Vzz_1e21_V_per_m2": 0.108, "asymmetry": 0.34, "isotope": "133Cs", "quadrupole_coupling_size_MHz": 0.0089, "highest_NQR_line_MHz": 0.0019}, "Mg": {"Vzz_1e21_V_per_m2": 0.049, "asymmetry": 0.15, "isotope": "25Mg", "quadrupole_coupling_size_MHz": 0.238, "highest_NQR_line_MHz": 0.071}, "Pu": {"Vzz_1e21_V_per_m2": null}, "Br1": {"Vzz_1e21_V_per_m2": 20.0, "asymmetry": 0.02, "Vzz_axis": "towards a neighbouring Mg", "isotope": "79Br", "quadrupole_coupling_size_MHz": 149, "highest_NQR_line_MHz": 74.7}, "Br2": {"Vzz_1e21_V_per_m2": 13.3, "asymmetry": 0.01, "Vzz_axis": "along its bonds to Mg and Pu", "isotope": "79Br", "quadrupole_coupling_size_MHz": 99.4, "highest_NQR_line_MHz": 49.7}}}, "ground_state": {"method": "r²SCAN+U", "program": "dft", "energy_above_hull_meV_per_atom": 28, "magnetic_order": "ferromagnetic", "kind_of_order_is_decided_in_this_method": false}, "notes_on_the_results": {"notes": ["In 10²¹ V/m², Vzz comes out as −4.04 (asymmetry 0.41) at Pu. That isn't given as a value, since the f shell may be partly filled, and this calculation can't be relied on for which of its orbitals are filled.", "By Löwdin's projections, Br1's p orbital along the axis of Vzz holds 1.84 electrons, and the two across it 1.90 each on average; Br2's p orbital along the axis of Vzz holds 1.79 electrons, and the two across it 1.86 each on average. These counts move charge from anions to cations, so they compare only between sites with like neighbours, and to about 0.03 electron. In our tests an imbalance of under 0.2 electron followed the gradient poorly.", "The remaining notes are on the crystal's structure and ground state.", "The ground state's moments on plutonium are the spins alone, without the orbital moments that spin–orbit coupling brings. The real moments on plutonium, and their order, may be quite different, or they may vanish.", "The magnetic order is undecided, since the lowest states are too close to rank with confidence. The spins lie 7.9 Å or more apart and hardly couple, so they would be paramagnetic at all but the lowest temperatures.", "The gap depends on the order: in r²SCAN+U and on the same k-points, another state, with opposed spins and no net moment, has a gap that is 0.09 eV wider.", "The electrons with a U may settle in several states, and this is the lowest that a search found in this cell."]}, "run_times": {"this_property": ["r²SCAN+U single point with electric field gradients (15 atoms, 84 k-points, spin-polarised): 47 s on 16 vCPUs (Intel Xeon).", "r²SCAN+U single point (15 atoms, 84 k-points, spin-polarised): 95 s on 16 vCPUs (Intel Xeon).", "Together these used 38 vCPU-minutes."]}}